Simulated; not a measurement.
{"formula": "HfNiIrIn", "space_group": "F-43m", "property": "band gap", "method": {"name": "HSE06, without phonons or spin–orbit coupling", "program": "dft", "known_error": "In our tests on 44 magnetic insulators of 3d metals, HSE06 missed the measured gap, mostly an edge of absorption, by 0.7 eV on average, and was usually too wide."}, "notes": ["Whether the gap is direct is judged in the zone of the magnetic cell, which is twice as large as the crystal's primitive cell and folds its bands.", "HSE06 can open a false gap in a magnetic chalcogenide, pnictide or intermetallic compound of V, Cr, Fe, Co or Ni that is really a metal, or make a real gap far too wide: in one of our tests three times the measured one.", "HSE06 with spin–orbit coupling isn't set up here for magnets.", "Spin–orbit coupling, which is left out, may change this gap."], "caution": "The crystal's structure or ground state is in some doubt; see the notes after the results.", "values": {"band_gap_eV": 0.49, "gap_type": "indirect", "least_direct_gap_eV": 0.92, "band_gap_with_spin_orbit_eV": null, "sizes_of_the_largest_moments_within_atomic_spheres_μB": {"Ni": 0.98}}, "structure": {"cell": {"a": 6.383}, "sites": [["Hf", "4a", 0, 0, 0], ["Ni", "4c", 0.25, 0.25, 0.25], ["Ir", "4d", 0.75, 0.75, 0.75], ["In", "4b", 0.5, 0.5, 0.5]], "relaxed_in": "r²SCAN", "starting_structure": "a calculated one from the Alexandria database"}, "ground_state": {"method": "r²SCAN", "program": "dft", "energy_above_hull_meV_per_atom": 57, "band_gap_eV": 0.0, "band_gap_with_spin_orbit_eV": 0.0, "magnetic_order": "antiferromagnetic"}, "notes_on_the_results": {"notes": ["The remaining notes are on the crystal's structure and ground state.", "Only some starts reach its moments, and DFT often gives such a metal moments that the real one lacks, so this one's may not be real."]}, "run_times": {"this_property": ["HSE06 single point with band energies, 3 runs (8 atoms, 108 k-points, spin-polarised): from 51 s (bands at 11 k-points) to 61 s (bands at 10 k-points) on 16 vCPUs (AMD EPYC), summing to 2.8 min.", "HSE06 single point (8 atoms, 108 k-points, spin-polarised): 38 s on 16 vCPUs (AMD EPYC).", "Together these used 55 vCPU-minutes."]}}